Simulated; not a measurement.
{"series": "Responses to fields and strains: AlN with n Zn on cation sites and n Si on cation sites, in a cell of 48 formula units, as a film at +3% strain", "what_changes": "the number n", "about": "These values are gathered from the members' own records, and the series may have further members that aren't given here. A pair of members is compared in the methods that have both. The methods disagree on it if two put it in opposite orders, each by more than any stated margin, and it's otherwise too close to tell if one is within that margin. Signs are counted likewise. A percentage is null where the mean size is within the margin. Agreement between methods doesn't show that they're right.", "quantities": [{"quantity": "the wurtzite phase's static permittivity along c", "methods_and_checks": ["DFT, for one domain at 0 K, from structures that the learned potential PET-MAD proposed. Each functional has its own relaxations. Against measurements, the static permittivity of stress-free cells in r²SCAN+rVV10 had errors of −35 to +15% (9 values) in AlN and its alloys."], "members": [{"member": "n = 0 (Al48N48)", "r²SCAN+rVV10": 9.77, "r²SCAN": 9.76, "PBEsol": 10.56, "LDA": 10.27}, {"member": "n = 4 (Al40Zn4Si4N48)", "r²SCAN+rVV10": 10.18, "r²SCAN": 10.18, "PBEsol": 11.03, "LDA": 10.72}, {"member": "n = 8 (Al32Zn8Si8N48)", "r²SCAN+rVV10": 10.2, "r²SCAN": 10.23, "PBEsol": 11.01, "LDA": 10.68}], "agreement": {"margin": 0.05, "all methods": {"on_each_member's_sign": {"agree": 3, "disagree": 0}, "on_each_pair's_order": {"agree": 2, "disagree": 0, "too_close_to_tell": 1}}, "r²SCAN against r²SCAN+rVV10": {"on_each_member's_sign": {"agree": 3, "disagree": 0}, "on_each_pair's_order": {"agree": 2, "disagree": 0, "too_close_to_tell": 1}, "mean_difference": 0.00667, "mean_absolute_difference_as_percent_of_the_mean_size": 0.1, "mean_absolute_difference_in_changes_between_members_as_percent_of_their_mean_size": 9.3}, "PBEsol against r²SCAN+rVV10": {"on_each_member's_sign": {"agree": 3, "disagree": 0}, "on_each_pair's_order": {"agree": 2, "disagree": 0, "too_close_to_tell": 1}, "mean_difference": 0.817, "mean_absolute_difference_as_percent_of_the_mean_size": 8.1, "mean_absolute_difference_in_changes_between_members_as_percent_of_their_mean_size": 14.0}, "LDA against r²SCAN+rVV10": {"on_each_member's_sign": {"agree": 3, "disagree": 0}, "on_each_pair's_order": {"agree": 2, "disagree": 0, "too_close_to_tell": 1}, "mean_difference": 0.507, "mean_absolute_difference_as_percent_of_the_mean_size": 5.0, "mean_absolute_difference_in_changes_between_members_as_percent_of_their_mean_size": 14.0}}}, {"quantity": "the wurtzite phase's e33, in C/m²", "methods_and_checks": ["DFT, for one domain at 0 K, from structures that the learned potential PET-MAD proposed. Each functional has its own relaxations. Against measurements, the constants e of stress-free cells in r²SCAN+rVV10 had errors of −13 to +24% (14 values) in AlN and its alloys."], "members": [{"member": "n = 0 (Al48N48)", "r²SCAN+rVV10": 2.13, "r²SCAN": 2.08, "PBEsol": 2.25, "LDA": 2.32}, {"member": "n = 4 (Al40Zn4Si4N48)", "r²SCAN+rVV10": 2.03, "r²SCAN": 1.96, "PBEsol": 2.16, "LDA": 2.23}, {"member": "n = 8 (Al32Zn8Si8N48)", "r²SCAN+rVV10": 1.76, "r²SCAN": 1.7, "PBEsol": 1.86, "LDA": 1.93}], "agreement": {"margin": 0.015, "all methods": {"on_each_member's_sign": {"agree": 3, "disagree": 0}, "on_each_pair's_order": {"agree": 3, "disagree": 0}}, "r²SCAN against r²SCAN+rVV10": {"on_each_member's_sign": {"agree": 3, "disagree": 0}, "on_each_pair's_order": {"agree": 3, "disagree": 0}, "mean_difference": -0.06, "mean_absolute_difference_as_percent_of_the_mean_size": 3.0, "mean_absolute_difference_in_changes_between_members_as_percent_of_their_mean_size": 5.4}, "PBEsol against r²SCAN+rVV10": {"on_each_member's_sign": {"agree": 3, "disagree": 0}, "on_each_pair's_order": {"agree": 3, "disagree": 0}, "mean_difference": 0.117, "mean_absolute_difference_as_percent_of_the_mean_size": 5.9, "mean_absolute_difference_in_changes_between_members_as_percent_of_their_mean_size": 8.1}, "LDA against r²SCAN+rVV10": {"on_each_member's_sign": {"agree": 3, "disagree": 0}, "on_each_pair's_order": {"agree": 3, "disagree": 0}, "mean_difference": 0.187, "mean_absolute_difference_as_percent_of_the_mean_size": 9.5, "mean_absolute_difference_in_changes_between_members_as_percent_of_their_mean_size": 8.1}}}, {"quantity": "the wurtzite phase's d33 with its plane clamped, in pm/V", "methods_and_checks": ["DFT, for one domain at 0 K, from structures that the learned potential PET-MAD proposed. Each functional has its own relaxations. Against measurements, the constants d of stress-free cells in r²SCAN+rVV10 had errors of −22 to +28% (9 values) in AlN and its alloys."], "members": [{"member": "n = 0 (Al48N48)", "r²SCAN+rVV10": 7.27, "r²SCAN": 7.08, "PBEsol": 8.55, "LDA": 8.44}, {"member": "n = 4 (Al40Zn4Si4N48)", "r²SCAN+rVV10": 6.88, "r²SCAN": 6.64, "PBEsol": 8.1, "LDA": 8.01}, {"member": "n = 8 (Al32Zn8Si8N48)", "r²SCAN+rVV10": 5.65, "r²SCAN": 5.46, "PBEsol": 6.54, "LDA": 6.43}], "agreement": {"margin": 0.05, "all methods": {"on_each_member's_sign": {"agree": 3, "disagree": 0}, "on_each_pair's_order": {"agree": 3, "disagree": 0}}, "r²SCAN against r²SCAN+rVV10": {"on_each_member's_sign": {"agree": 3, "disagree": 0}, "on_each_pair's_order": {"agree": 3, "disagree": 0}, "mean_difference": -0.207, "mean_absolute_difference_as_percent_of_the_mean_size": 3.1, "mean_absolute_difference_in_changes_between_members_as_percent_of_their_mean_size": 3.1}, "PBEsol against r²SCAN+rVV10": {"on_each_member's_sign": {"agree": 3, "disagree": 0}, "on_each_pair's_order": {"agree": 3, "disagree": 0}, "mean_difference": 1.13, "mean_absolute_difference_as_percent_of_the_mean_size": 17.1, "mean_absolute_difference_in_changes_between_members_as_percent_of_their_mean_size": 24.1}, "LDA against r²SCAN+rVV10": {"on_each_member's_sign": {"agree": 3, "disagree": 0}, "on_each_pair's_order": {"agree": 3, "disagree": 0}, "mean_difference": 1.03, "mean_absolute_difference_as_percent_of_the_mean_size": 15.6, "mean_absolute_difference_in_changes_between_members_as_percent_of_their_mean_size": 24.1}}}, {"quantity": "the wurtzite phase's thickness coupling kt², in %", "methods_and_checks": ["DFT, for one domain at 0 K, from structures that the learned potential PET-MAD proposed. Each functional has its own relaxations. Against measurements, the coupling of stress-free cells in r²SCAN+rVV10 had errors of −4 to +94% (7 values) in AlN and its alloys."], "members": [{"member": "n = 0 (Al48N48)", "r²SCAN+rVV10": 15.2, "r²SCAN": 14.6, "PBEsol": 17.1, "LDA": 17.7}, {"member": "n = 4 (Al40Zn4Si4N48)", "r²SCAN+rVV10": 13.4, "r²SCAN": 12.6, "PBEsol": 15.2, "LDA": 15.9}, {"member": "n = 8 (Al32Zn8Si8N48)", "r²SCAN+rVV10": 9.9, "r²SCAN": 9.3, "PBEsol": 11.1, "LDA": 11.6}], "agreement": {"margin": 0.15, "all methods": {"on_each_member's_sign": {"agree": 3, "disagree": 0}, "on_each_pair's_order": {"agree": 3, "disagree": 0}}, "r²SCAN against r²SCAN+rVV10": {"on_each_member's_sign": {"agree": 3, "disagree": 0}, "on_each_pair's_order": {"agree": 3, "disagree": 0}, "mean_difference": -0.667, "mean_absolute_difference_as_percent_of_the_mean_size": 5.2, "mean_absolute_difference_in_changes_between_members_as_percent_of_their_mean_size": 3.8}, "PBEsol against r²SCAN+rVV10": {"on_each_member's_sign": {"agree": 3, "disagree": 0}, "on_each_pair's_order": {"agree": 3, "disagree": 0}, "mean_difference": 1.63, "mean_absolute_difference_as_percent_of_the_mean_size": 12.7, "mean_absolute_difference_in_changes_between_members_as_percent_of_their_mean_size": 13.2}, "LDA against r²SCAN+rVV10": {"on_each_member's_sign": {"agree": 3, "disagree": 0}, "on_each_pair's_order": {"agree": 3, "disagree": 0}, "mean_difference": 2.23, "mean_absolute_difference_as_percent_of_the_mean_size": 17.4, "mean_absolute_difference_in_changes_between_members_as_percent_of_their_mean_size": 15.1}}}, {"quantity": "the wurtzite phase's C33, in GPa", "methods_and_checks": ["DFT, for one domain at 0 K, from structures that the learned potential PET-MAD proposed. Each functional has its own relaxations. Against measurements, the stiffness of stress-free cells in r²SCAN+rVV10 had errors of −16 to +14% (19 values) in AlN and its alloys."], "members": [{"member": "n = 0 (Al48N48)", "r²SCAN+rVV10": 293.0, "r²SCAN": 294.0, "PBEsol": 264.0, "LDA": 275.0}, {"member": "n = 4 (Al40Zn4Si4N48)", "r²SCAN+rVV10": 294.0, "r²SCAN": 296.0, "PBEsol": 267.0, "LDA": 279.0}, {"member": "n = 8 (Al32Zn8Si8N48)", "r²SCAN+rVV10": 311.0, "r²SCAN": 311.0, "PBEsol": 285.0, "LDA": 300.0}], "agreement": {"margin": 1.5, "all methods": {"on_each_member's_sign": {"agree": 3, "disagree": 0}, "on_each_pair's_order": {"agree": 2, "disagree": 0, "too_close_to_tell": 1}}, "r²SCAN against r²SCAN+rVV10": {"on_each_member's_sign": {"agree": 3, "disagree": 0}, "on_each_pair's_order": {"agree": 2, "disagree": 0, "too_close_to_tell": 1}, "mean_difference": 1.0, "mean_absolute_difference_as_percent_of_the_mean_size": 0.3, "mean_absolute_difference_in_changes_between_members_as_percent_of_their_mean_size": 11.1}, "PBEsol against r²SCAN+rVV10": {"on_each_member's_sign": {"agree": 3, "disagree": 0}, "on_each_pair's_order": {"agree": 2, "disagree": 0, "too_close_to_tell": 1}, "mean_difference": -27.3, "mean_absolute_difference_as_percent_of_the_mean_size": 9.1, "mean_absolute_difference_in_changes_between_members_as_percent_of_their_mean_size": 16.7}, "LDA against r²SCAN+rVV10": {"on_each_member's_sign": {"agree": 3, "disagree": 0}, "on_each_pair's_order": {"agree": 2, "disagree": 0, "too_close_to_tell": 1}, "mean_difference": -14.7, "mean_absolute_difference_as_percent_of_the_mean_size": 4.9, "mean_absolute_difference_in_changes_between_members_as_percent_of_their_mean_size": 38.9}}}]}